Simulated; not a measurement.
{"formula": "MnRhGe", "space_group": "Ima2", "property": "surface energy and work function", "of": {"face": "(1 1 0)", "termination": "half a plane of Rh, with Mn at 0.20 Å beneath it as cut"}, "method": {"name": "r²SCAN on a slab", "program": "dft", "known_error": "In our r²SCAN tests on four faces of Fe and Ni, work functions were 0.25 to 1.0 eV too low, and Fe's mean surface energy matched measurement; other magnets' are untested."}, "notes": ["The slab was started in the crystal's magnetic order, and no other was tried at the face.", "The surface stress is rough: in our test on one face of a metal, it went from 0.8 to 1.9 N/m with the mesh and the thickness.", "The moments are sizes, for each element's outermost atoms, however deep those lie. Each is within a sphere whose radius is about 0.4 of its atom's shortest bond, so a change in that bond at the face changes the value by that alone.", "The cut leaves half of one plane on each side, and a face that ends in a whole plane can have very different values.", "The cut breaks 16.0 Mn–Rh (2.84 to 3.03 Å), 13.7 Mn–Ge (2.63 to 2.67 Å), 9.1 Rh–Ge (2.47 to 2.48 Å), 4.6 Mn–Mn (3.22 Å) and 4.6 Rh–Rh (2.92 to 2.93 Å) bonds per nm², for the two new faces together.", "The slab is bare and stoichiometric. A learned potential (PET-OMat) chose its cut and starting positions, from which r²SCAN relaxed it. A reconstruction may have been missed, and no other thickness was tried.", "The remaining notes are on the crystal's structure and ground state.", "r²SCAN can give a metal moments that are too large, or that the real one lacks, and can choose the wrong order.", "r²SCAN's large moments on Mn made several metals' volumes over 5% too large in our tests."], "values": {"surface_energy_J_per_m2": 1.56, "work_function_eV": 4.27, "tensile_surface_stress_averaged_over_directions_N_per_m": 0.0, "outer_atoms_move_out_from_slab_middle_A": {"Rh": -0.44}, "moment_within_spheres_of_topmost_atoms_μB": {"Mn": 3.88}, "their_moment_within_spheres_in_the_crystal_μB": {"Mn": 3.81}}, "structure": {"cell": {"a": 7.172, "b": 11.254, "c": 6.553}, "sites": [["Mn", "4b", 0.25, 0.0072, 0], ["Mn", "4b", 0.25, 0.2163, 0.3717], ["Mn", "4b", 0.25, 0.6935, 0.8926], ["Rh", "4a", 0, 0, 0.3358], ["Rh", "8c", 0.0301, 0.6281, 0.223], ["Ge", "4b", 0.25, 0.0245, 0.5943], ["Ge", "8c", 0.0043, 0.6672, 0.5917]], "relaxed_in": "r²SCAN", "starting_structure": "a measured one from the Crystallography Open Database", "slab": {"atoms": 72, "thickness_A": 12.1, "surface_cell": {"a": 6.55, "b": 13.34, "gamma": 90.0}}}, "ground_state": {"method": "r²SCAN", "program": "dft", "energy_above_hull_meV_per_atom": 0, "magnetic_order": "ferromagnetic"}, "notes_on_the_results": {"notes": ["Another cut of this face gives 1.56 J/m², as the mean of its two sides."]}, "run_times": {"this_property": ["The learned potential PET-OMat, first guess at the structure, which DFT may not use (18 atoms): 7 s on 4 vCPUs (Intel Xeon).", "The learned potential PET-OMat, screening and relaxations of candidate slabs, 4 runs (at most 96 atoms): from 54 s (1 face) to 3.5 min (13 faces) on 16 vCPUs (AMD EPYC), summing to 8.5 min.", "r²SCAN relaxation in a fixed cell, 5 runs (spin-polarised, cell with vacuum): from 3.0 min (36 atoms, 30 k-points, 5 steps) to 9.0 min (72 atoms, 15 k-points, 6 steps) on 16 vCPUs (AMD EPYC), summing to 28 min.", "r²SCAN single point, 10 runs (spin-polarised): from 2.4 min (36 atoms, 64 k-points, cell with vacuum) to 12 min (36 atoms, 495 k-points) on 16 vCPUs (AMD EPYC), summing to 62 min.", "Together these used 26 vCPU-hours.", "These runs were for 5 cuts of its faces together."]}}